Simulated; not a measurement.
{"subject": "Diffusion of one Ir adatom on Al(100)", "series": ["Adatoms on Al(100), in which the adatom changes", "Ir adatoms on metals' fcc (100) faces, in which the substrate's metal changes"], "substrate": "The cell has Al₈₀ and one adatom, in 11.28 × 11.28 Å at 90°, and is 23.5 Å high. It was cut from the fcc crystal (a = 3.990 Å in r²SCAN+rVV10), with close-packed rows along x, and its lowest 32 atoms are held. The clean slab was relaxed in each semilocal method, also from one random shake, which found nothing lower by over 0.02 eV. No other reconstruction was tried, whatever the real face does.", "method": {"r²SCAN+rVV10": "Plane-wave PAW in the DFT code, with a cutoff of 570 eV (the middle of a smooth one), 3 × 3 k-points centred on Γ, Gaussian smearing of 0.15 eV extrapolated to zero, and a dipole correction. Sites and saddles were run without spin, unless a test of each found a lower magnetic state. Each site and saddle is converged to 0.03 eV/Å on DFT's own forces, and each saddle's DFT curvature along its path is negative or nearly zero, unless a doubt says otherwise. Forces had an SCF tolerance of 1e-6 eV an atom, which is looser than the default. Each energy had the default, and the program's search for lower electronic states.", "PBEsol": "Converged in the same way at its own lattice constant (+0.6%), with a cutoff of 420 eV. Its points began at r²SCAN+rVV10's, and it had no search of its own for other sites or paths.", "RPBE": "Converged in the same way at its own lattice constant (+1.9%), with a cutoff of 420 eV. Its points began at r²SCAN+rVV10's, and it had no search of its own for other sites or paths.", "search": "The learned potential PET-MAD-S v1.6.0, corrected to this case's 28 r²SCAN+rVV10 points, proposed the structures. From 4 unlike places it found 1 site and traced 2 paths between sites. Exchange with the surface's atoms isn't covered. Every energy here is DFT's, but which sites a saddle joins, and the stability of each point in other directions, rest on that corrected potential.", "left_out": "The energies have no zero-point or thermal part, and no spin–orbit coupling. The cell is neutral, and the surface has no defects but those named."}, "known_errors": ["Against 87 measured barriers on flat faces, mostly of metals, r²SCAN+rVV10's median error is 26% (0.08 eV), more often too high than too low, which misses our mark of 20%. Between cases that share an adatom or a substrate and differ by over 0.1 eV, it has the right order in 169 of 186 pairs, with a mean error of 47% of the mean difference. The measurements have errors too, and those of different laboratories sometimes differ severalfold. On the 67 that all three have, the median errors are 25% in r²SCAN+rVV10, 26% in PBEsol and 19% in RPBE.", "Against 26 measured adsorption energies of metal atoms, nearly all on metals, r²SCAN+rVV10's median error is 26% (0.53 eV; always guessing the measured median gives 15%), and it binds too strongly in 21. That misses our mark of 10%.", "A harder search from other starts, begun on another potential, was made for 24 random cases of this sort. It changed none of 31 barriers by over 0.03 eV, and 2 more had a value in only one of the searches. Rearranged structures are only met by chance, and it met one over 0.1 eV below the usual search's lowest in 1 of those cases. In one its lowest site was 1.6 eV (20%) higher.", "In 15 random cases on flat metals, two more layers with a finer k-mesh and more vacuum changed barriers by a mean of 0.01 eV (2% of their mean size) and at most 0.03 eV, and adsorption energies by a mean of 0.04 eV (1% or less of their mean size) and at most 0.14 eV. In 1 case the larger cell gave no barrier. In one more the two cells' lowest sites were unlike structures, 2.8 eV apart.", "In 11 random cases on flat metals, a wider cell changed barriers by a mean of 0.01 eV (3% of their mean size) and at most 0.07 eV, and adsorption energies by a mean of 0.04 eV (1% of their mean size) and at most 0.11 eV. In one more the two cells' lowest sites were unlike structures, 1.1 eV apart."], "meanings": "An adsorption energy is from the clean slab and the free atom, and is negative where the atom binds. A barrier for hopping is the highest saddle on the lowest route that was found from the adatom's lowest site to a copy of it, less that site's energy. A structure counts as rearranged, and not as a site, if an atom of the slab has left its place, or if the adatom lies over 2 Å below where it would touch the slab from above (by covalent radii).", "doubts": ["Some of these results are doubtful; see the notes after them."], "energies_eV": {"adsorption energy": {"r²SCAN+rVV10": -8.893, "PBEsol": -9.747, "RPBE": -8.14}}, "not_found": ["r²SCAN+rVV10 has no barrier for hopping in the easiest direction, as the paths that were tried lead down into a rearranged structure.", "The adsorption energy in the rearranged structure isn't given in r²SCAN+rVV10, as a structure that it uses has a whole endless row of the surface slid along, which only so small a cell allows."], "agreement_between_methods": ["The adsorption energy spans 1.607 eV among these 3 methods, or 18% of their mean size.", "They agree on the sign of each energy that more than one of them gives."], "sites_and_saddles_in_r²SCAN+rVV10": {"lowest site": {"nearest_neighbours_A": "1 Al at 2.34, 1 Al at 2.42, 2 Al at 2.43, 1 Al at 2.46, 2 Al at 2.72", "height_over_the_clean_slab's_outermost_atom_A": -0.16, "most_displaced_atom_of_the_slab": "Al, by 0.99 Å, with its neighbours 1 Ir at 2.42, 2 Al at 2.61 Å", "adatom's_Hirshfeld_moment_muB": 0.0, "change_in_the_work_function_eV": -0.06, "atoms_around_the_adatom_A": "Ir 0.00 0.00 0.00; Al -0.47 0.48 -2.24; Al 1.64 -1.64 0.70; Al 1.34 1.95 0.52; Al -1.95 -1.35 0.52; Al -1.73 1.73 0.18; Al -0.24 -2.23 -1.54; Al 2.23 0.24 -1.54; Al -3.26 0.34 -1.93; Al -0.34 3.26 -1.93; Al 2.54 -2.54 -1.89; Al 1.06 -1.06 -3.90"}, "rearranged structure": {"place": "beneath the surface", "nearest_neighbours_A": "2 Al at 2.43, 2 Al at 2.50, 2 Al at 2.54, 1 Al at 2.63, 1 Al at 2.64", "height_over_the_clean_slab's_outermost_atom_A": -0.63, "most_displaced_atom_of_the_slab": "Al, by 2.24 Å, with its neighbours 1 Ir at 2.43, 1 Al at 2.57, 1 Al at 2.68 Å", "adatom's_Hirshfeld_moment_muB": 0.0, "change_in_the_work_function_eV": -0.16, "atoms_around_the_adatom_A": "Ir 0.00 0.00 0.00; Al 2.14 -0.46 1.06; Al -2.15 0.45 1.04; Al -1.46 -1.42 -1.45; Al 1.46 1.42 -1.45; Al -1.44 1.46 -1.49; Al 1.45 -1.46 -1.49; Al 0.01 -2.55 0.68; Al -0.01 2.55 0.68; Al 0.00 0.00 -3.47; Al -2.81 -2.80 0.65; Al 2.82 2.81 0.65"}}, "clean_surface": {"work_function_eV": {"r²SCAN+rVV10": 4.42, "PBEsol": 4.35, "RPBE": 4.24}}, "free_atom": {"moment_muB": {"r²SCAN+rVV10": 3.0, "PBEsol": 3.0, "RPBE": 3.0}}, "notes_on_the_results": {"doubts": ["The search met a structure in which the atom has gone beneath the surface, or displaced or reacted with its atoms, and which is 0.31 eV lower in r²SCAN+rVV10. So any barriers are those of a metastable adatom, and the barrier to that structure, which wasn't calculated, may be lower.", "At the lowest site one of the slab's atoms has moved by 1.0 Å, so the adatom is partly embedded or the surface has buckled under it."]}, "run_times": ["r²SCAN+rVV10 relaxation of a bulk metal in the DFT code (1 atoms): 7 s on 8 vCPUs (AMD EPYC).", "r²SCAN+rVV10 relaxation of a clean slab (80 atoms): 103 s on 16 vCPUs (AMD EPYC).", "search for sites and paths on the learned potential PET-MAD-S v1.6.0 (81 atoms): 521 s on 8 vCPUs (Intel Xeon).", "r²SCAN+rVV10 single points that steer the search in the DFT code, 5 runs (81 atoms): 46 to 183 s each on 16 vCPUs (AMD EPYC, AMD EPYC 9755).", "search for sites and paths on the learned potential PET-MAD-S v1.6.0, corrected to the DFT points so far, 5 runs (81 atoms): 486 to 1,336 s each on 8 vCPUs (AMD EPYC, Intel Xeon).", "r²SCAN+rVV10 points that settle a minimum, and its search for lower states, in the DFT code, 3 runs (81 atoms): 216 to 820 s each on 16 vCPUs (AMD EPYC, Intel Xeon).", "r²SCAN+rVV10 points that settle a saddle, and its search for lower states, in the DFT code, 3 runs (81 atoms): 132 to 674 s each on 16 vCPUs (AMD EPYC, Intel Xeon).", "r²SCAN+rVV10 single point of a clean slab, with the search for lower states, in the DFT code (80 atoms): 445 s on 16 vCPUs (Intel Xeon).", "r²SCAN+rVV10 states of a free atom in the DFT code (1 atoms): 242 s on 8 vCPUs (AMD EPYC).", "PBEsol relaxation of a bulk metal in the DFT code (1 atoms): 5 s on 8 vCPUs (AMD EPYC).", "PBEsol relaxation of a clean slab, 2 runs (80 atoms): 9 to 56 s each on 16 vCPUs (AMD EPYC).", "PBEsol single point of a clean slab, with the search for lower states, in the DFT code (80 atoms): 77 s on 16 vCPUs (AMD EPYC).", "PBEsol states of a free atom in the DFT code (1 atoms): 30 s on 8 vCPUs (AMD EPYC).", "PBEsol points that settle a minimum, and its search for lower states, in the DFT code (81 atoms): 79 s on 16 vCPUs (AMD EPYC).", "RPBE relaxation of a bulk metal in the DFT code (1 atoms): 6 s on 8 vCPUs (AMD EPYC).", "RPBE relaxation of a clean slab, 2 runs (80 atoms): 12 to 65 s each on 16 vCPUs (AMD EPYC).", "RPBE single point of a clean slab, with the search for lower states, in the DFT code (80 atoms): 87 s on 16 vCPUs (AMD EPYC).", "RPBE states of a free atom in the DFT code (1 atoms): 49 s on 8 vCPUs (AMD EPYC).", "RPBE points that settle a minimum, and its search for lower states, in the DFT code (81 atoms): 88 s on 16 vCPUs (AMD EPYC)."]}